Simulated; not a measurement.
{"formula": "Mo6GaGe", "space_group": "Pm-3", "property": "orbital make-up of the electronic states", "method": {"name": "r²SCAN, with Löwdin's projections of the states", "program": "our DFT code", "known_error": "In our tests on 61 crystals, our DFT code and VASP agreed within 0.05 eV on a centre and 1 point on a share nine times in ten, but another choice of orbitals often changes a share by 10 to 60% of itself, and typically moves a centre by 0.1 eV, or by 0.3 for an early metal's d and 0.7 for a metal's p."}, "notes": ["Our DFT code projects the states on free atoms' orbitals, made orthogonal by Löwdin's method, and our own script averages over energy, so counts and shares are approximate.", "A shell's centre is the mean energy of the middle 80% of its filled states, over all its element's atoms, and its marks are the means around their 10% and 90% points. Its count includes its share of the bonds, so a formally empty shell has one too.", "Energies are from the Fermi level, and states are counted down to −17 eV. A shell may have gaps between its marks, so its centre is a mean and needn't be a level. Weight in a distant band can pull a mark far out, and the centre too.", "Densities of states are of both spins, and are converged to about 5%, except beside narrow peaks and in dips. Those at the Fermi level are averaged over about 0.1 eV, so beside a steep edge they take in its tail.", "The rest of the states lies in shells that aren't named, such as most elements' outer s, or in no orbital, as between the atoms. Most metals' empty p shells aren't projected on, so their neighbours' counts and shares take in part of that weight."], "structure": {"cell": {"a": 4.937}, "sites": [["Mo", "6f", 0.2502, 0, 0.5], ["Ga", "1a", 0, 0, 0], ["Ge", "1b", 0.5, 0.5, 0.5]], "relaxed_in": "r²SCAN", "starting_structure": "a calculated one from the Open Quantum Materials Database"}, "values": {"filled_shells": {"Mo 4d": {"electrons_per_atom": 5.3, "centre_eV": -2.91, "lower_mark_eV": -5.3, "upper_mark_eV": -1.0}, "Ga 4s": {"electrons_per_atom": 1.0, "centre_eV": -7.95, "lower_mark_eV": -8.6, "upper_mark_eV": -4.1}, "Ga 4p": {"electrons_per_atom": 2.3, "centre_eV": -3.58, "lower_mark_eV": -5.6, "upper_mark_eV": -1.3}, "Ge 4s": {"electrons_per_atom": 1.2, "centre_eV": -10.27, "lower_mark_eV": -10.8, "upper_mark_eV": -6.4}, "Ge 4p": {"electrons_per_atom": 2.8, "centre_eV": -4.39, "lower_mark_eV": -5.9, "upper_mark_eV": -1.6}}, "states_at_the_fermi_level_per_eV_per_atom": 0.5, "mean_states_per_eV_per_atom_in_ranges_from_the_fermi_level": {"−1.5 to 0 eV": 0.65, "−0.3 to 0 eV": 0.46, "0 to 0.3 eV": 0.49, "0 to 1.5 eV": 0.65}, "shares_at_the_fermi_level_percent": {"Mo 4d": 90, "Ga 4p": 3, "Ge 4p": 3, "the rest": 4}, "states_at_the_fermi_level_per_eV_per_atom_of_its_element": {"Mo 4d": 0.59, "Ga 4s": 0.008, "Ga 4p": 0.12, "Ge 4s": 0.009, "Ge 4p": 0.12}}, "ground_state": {"method": "r²SCAN", "program": "our DFT code", "energy_above_hull_meV_per_atom": 0, "magnetic_order": "none"}, "notes_on_the_results": {"notes": ["Within 1.5 eV of the Fermi level the density of states, per eV and atom and averaged over about 0.1 eV, is highest (1.54) at −1.35 eV. It stays above half of that from −2.08 to −1.07 eV, which reaches beyond those 1.5 eV. Within 1.5 eV of the Fermi level it is lowest (0.28) at −0.85 eV."]}, "run_times": {"this_property": ["Our DFT code, r²SCAN single point with density of states (8 atoms, 7×7×7 k-mesh, 13×13×13 k-mesh for the density of states): 27 s on 4 vCPUs (AMD EPYC)."]}}